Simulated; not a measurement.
{"formula": "BN", "space_group": "P6_3mc", "property": "orbital make-up of the electronic states", "method": {"name": "r²SCAN, with Löwdin's projections of the states", "program": "our DFT code", "known_error": "In our tests on 61 crystals, our DFT code and VASP agreed within 0.05 eV on a centre and 1 point on a share nine times in ten, but another choice of orbitals often changes a share by 10 to 60% of itself, and typically moves a centre by 0.1 eV, or by 0.3 for an early metal's d and 0.7 for a metal's p."}, "notes": ["Our DFT code projects the states on free atoms' orbitals, made orthogonal by Löwdin's method, and our own script averages over energy, so counts and shares are approximate.", "A shell's centre is the mean energy of the middle 80% of its filled states, over all its element's atoms, and its marks are the means around their 10% and 90% points. Its count includes its share of the bonds, so a formally empty shell has one too.", "What a shell has below the lowest energy that is counted, as in the 2s bands of N, O and F, is left out, so its count can be short.", "Energies are from the valence-band top, and states are counted down to −12 eV. A shell may have gaps between its marks, so its centre is a mean and needn't be a level. Weight in a distant band can pull a mark far out, and the centre too.", "The shares of the highest filled and the lowest empty state are means over any states that are degenerate with them. Those within 0.3 eV can differ, since a flatter band nearby can outweigh that state.", "The rest of the states lies in shells that aren't named, such as most elements' outer s, or in no orbital, as between the atoms.", "The remaining notes are on the crystal's structure and ground state.", "The gap in r²SCAN is typically 20 to 30% too narrow, by our tests."], "values": {"filled_shells": {"B 2p": {"electrons_per_atom": 1.3, "centre_eV": -5.18, "lower_mark_eV": -9.1, "upper_mark_eV": -2.3}, "N 2p": {"electrons_per_atom": 4.1, "centre_eV": -5.1, "lower_mark_eV": -9.2, "upper_mark_eV": -2.0}}, "shares_within_0.3_eV_of_the_valence_band_top_percent": {"N 2p": 90, "B 2p": 10, "the rest": 1}, "shares_within_0.3_eV_of_the_conduction_band_bottom_percent": {"B 2p": 56, "N 2p": 23, "the rest": 21}, "shares_of_the_highest_filled_state_percent": {"N 2p": 91, "B 2p": 8, "the rest": 1}, "shares_of_the_lowest_empty_state_percent": {"B 2p": 56, "N 2p": 23, "the rest": 21}}, "structure": {"cell": {"a": 2.544, "c": 4.208}, "sites": [["B", "2b", "1/3", "2/3", 0], ["N", "2b", "1/3", "2/3", 0.3746]], "relaxed_in": "r²SCAN", "starting_structure": "a calculated one from the Materials Project"}, "ground_state": {"method": "r²SCAN", "program": "our DFT code", "energy_above_hull_meV_per_atom": 78, "magnetic_order": "none"}, "notes_on_the_results": {"notes": ["The remaining notes are on the crystal's structure and ground state.", "The crystal lies 78 meV per atom above another structure of this formula, a measured one (COD 9008997) in space group P6_3/mmc, whose strongest bonds, judged by their lengths, form layers."]}, "run_times": {"this_property": ["Our DFT code, r²SCAN single point with density of states (4 atoms, 726 k-points, 8,125-point k-mesh for the density of states): 6 s on 4 vCPUs (AMD EPYC)."]}}